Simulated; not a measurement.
{"formula": "Pt2CoAl", "space_group": "I4/mmm", "property": "optical response and colour of a metal", "method": {"name": "r²SCAN", "program": "dft", "known_error": "In our tests on 21 metals, its reflectance near 633 nm missed the measured one by 4 percentage points in the median, but by 19 to 28 in copper, TiN and AuAl₂, and in an earlier test by 38 in VN."}, "notes": ["The spectrum is that of independent particles, without local fields or spin–orbit coupling. The free electrons' damping isn't calculated, but taken as 0.1 eV. The transitions between bands are smeared by 0.1 eV, and their lifetimes, which would smooth peaks and dips, are left out.", "A reflectance is a flat surface's at normal incidence, and the colour is that of its mirror reflection in daylight. They and ε are means over polarisations. The film is free-standing and has that mean ε, and the sunlight is AM1.5G. The sphere is far smaller than the wavelength, and a value for a range is a mean over photon energy.", "These are the figures of the magnetic order that is given, and can change much with that order. The plasma energy and colour can be far off if the moments are false.", "The lowest plasmon is taken as the first energy at which ε₁ rises through zero with an ε₂ under 2, or under 5 if that zero is sharp. The strongest peak of energy loss can lie far higher. Over 8 eV ε₁ often grazes zero, so the plasmon can be many eV wide, and another zero could have counted. Its energy hasn't been tested against measurement.", "The remaining notes are on the crystal's structure and ground state.", "r²SCAN puts the magnetic metals Cr, Fe and Co too low in energy beside many of their compounds, so one that has been made can seem unstable, most of all where that element is among its competing phases.", "r²SCAN can give a metal moments that are too large, or that the real one lacks, and can choose the wrong order."], "structure": {"cell": {"a": 3.922, "c": 7.172}, "sites": [["Pt", "4d", 0, 0.5, 0.25], ["Co", "2a", 0, 0, 0], ["Al", "2b", 0, 0, 0.5]], "relaxed_in": "r²SCAN", "starting_structure": "a calculated one from the Alexandria database"}, "values": {"unscreened_plasma_energy_of_free_electrons_eV": 5.62, "least_unscreened_plasma_energy_over_polarisations_eV": 4.81, "polarisation_of_plasmon_and_onset": "along c", "lowest_plasmon_eV": 18.75, "interband_onset_eV": null, "reflectance_percent": {"450 nm": 54, "550 nm": 56, "633 nm": 56, "650 nm": 55}, "permittivity_at_633_nm": {"ε1": 1.7, "ε2": 24}, "interband_ε2": {"0.5 eV": 20, "0.75 eV": 23, "1 eV": 23, "1.25 eV": 23, "1.5 eV": 25, "2 eV": 24, "3 eV": 16, "5 eV": 6.7}, "colour_CIELAB": {"L*": 80, "a*": -1, "b*": 2, "C*": 2}, "sunlight_absorbed_by_an_opaque_piece_percent": 41, "daylight_through_a_10_nm_film_percent": 19, "width_of_hyperbolic_range_eV": 0.0, "absorption_of_a_small_sphere_in_water_um2_per_um3": {"400 to 700 nm": 13, "700 to 1350 nm": 4.9}, "mean_interband_ε2_from_800_to_2500_nm": 23}, "ground_state": {"method": "r²SCAN", "program": "dft", "energy_above_hull_meV_per_atom": 7, "magnetic_order": "ferromagnetic"}, "notes_on_the_results": {"notes": ["The free electrons' plasma energy is 5.62 eV (4.8 across c and 7.0 along c). The plasmon is given for light polarised along c, where the crystal conducts best. That polarisation's ε₁ first rises through zero at 1.86 eV, but with an ε₂ of 17 that is too damped to count as a plasmon. The lowest zero that is sharp, or has little loss, is the plasmon at 18.75 eV.", "Up to 8 eV, the mean ε₂ of the transitions between bands has a local peak of 27 at 1.6 eV. For light polarised along c, the ε₂ of the transitions between bands is already over 1 at 0.3 eV, the lowest energy that is looked at, so no onset is given. A clear window, in which it stays under 1 just above the plasmon, is looked for only where the plasmon lies under 5 eV.", "At 633 nm, depending on the polarisation, it reflects 57% across c and 52% along c, a contrast of 6 points by the unrounded values.", "The absorption of a small sphere of it in water has no strong, clear peak between 0.5 and 5 eV, but rises to 68 μm² per μm³ by 5 eV. The sphere's plasmon needs ε₁ near −3.5 and a small ε₂.", "From 6.39 eV to 8 eV, the highest that is looked at, ε₁ is negative for one polarisation and positive for another, and that is the widest of several such stretches. But to count as hyperbolic it has to be larger in size than ε₂ in both, and no such range is 0.05 eV wide. Within that stretch it comes nearest at 7.88 eV, where ε is 0.23 + 5.1i across c and −0.60 + 5.1i along c."]}, "run_times": {"this_property": ["r²SCAN single point with independent-particle optics (4 atoms, 3,888 k-points, 972-point k-mesh for the optics, 63 bands, k·p interpolation between the k-points, spin-polarised): 2.2 min on 4 vCPUs (Intel Xeon)."]}}